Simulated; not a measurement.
{"formula": "Nd2B5", "space_group": "C2/c", "property": "plasma frequency and Fermi velocity", "method": {"name": "r²SCAN", "program": "Our DFT code and BoltzTraP2 26.3.1", "known_error": "In our tests on 28 metals, its plasma frequencies missed the measured ones by 13% in the median and were mostly too high, most of all in the magnets Fe and FeSn, at 1.7 and 2.6 times the measured."}, "notes": ["BoltzTraP2 interpolated the bands from 3644 irreducible k-points. The sums over the Fermi surface are at 300 K, without spin–orbit coupling. The plasma frequency is Drude's, unscreened. All electrons are taken to have one mean free path λ, which isn't calculated. Correlations that make electrons heavier are left out.", "These are the figures of the magnetic order that is given, and can change much with that order.", "The remaining notes are on the crystal's structure and ground state.", "Nd is calculated as trivalent, with its 4f electrons held in the core, so their moment and levels are left out. Its PAW file is pslibrary's, regenerated with an added f projector that was set by agreement with VASP."], "caution": "The crystal's structure or ground state is in some doubt; see the notes after the results.", "values": {"plasma_frequency_eV": 1.98, "rms_fermi_velocity_1e5_m_per_s": 2.79, "resistivity_times_mean_free_path_1e-16_ohm_m2": 38.6, "lowest_plasma_frequency_eV": 1.66, "highest_plasma_frequency_eV": 2.33, "resistivity_times_mean_free_path_along_best_axis_1e-16_ohm_m2": 28.1, "resistivity_times_mean_free_path_along_worst_axis_1e-16_ohm_m2": 54.8, "spin_polarisation_of_current_percent": -1}, "structure": {"cell": {"a": 15.202, "b": 7.292, "c": 7.33, "beta": 109.47}, "sites": [["Nd", "8f", 0.1183, 0.0627, 0.2217], ["Nd", "8f", 0.1185, 0.4284, 0.5964], ["B", "8f", 0.0429, 0.2447, 0.8507], ["B", "8f", 0.1601, 0.2494, 0.9383], ["B", "8f", 0.2488, 0.2896, 0.1701], ["B", "8f", 0.2493, 0.3424, 0.4072], ["B", "8f", 0.2497, 0.4212, 0.9601]], "relaxed_in": "r²SCAN", "starting_structure": "a calculated one from the Materials Project"}, "ground_state": {"method": "r²SCAN", "program": "our DFT code", "energy_above_hull_meV_per_atom": 0, "magnetic_order_without_4f_moments": "ferromagnetic", "kind_of_order_is_decided_in_this_method": false}, "notes_on_the_results": {"notes": ["The plasma frequency is 2.33 eV normal to the ab plane, 1.89 along b and 1.66 along a, with a root mean square of 1.98.", "The resistivity times λ is 28.1 × 10⁻¹⁶ Ω m² normal to the ab plane, 42.1 along b and 54.8 along a, with a harmonic mean of 38.6.", "The mean plasma frequency is 1.40 eV for the majority spin and 1.41 eV for the minority spin, which add in squares. In these sums the two spins have 0.17 and 0.09 states per eV and atom, with root-mean-square velocities of 2.45 and 3.31 × 10⁵ m/s. With one relaxation time, the current's spin polarisation is 1%, in favour of the minority spin.", "The remaining notes are on the crystal's structure and ground state.", "Learned potentials relaxed some other structures of this formula and put them higher, and DFT didn't calculate them, so one may still be lower.", "DFT often gives a metal weak moments, outside its 4f shells, that the real one lacks, so this one's may not be real."]}, "run_times": {"this_property": ["Our DFT code, r²SCAN single point with band energies, 15 runs (28 atoms, 245 k-points, spin-polarised): from 1.9 min (bands at 72 k-points) to 2.9 min (bands at 607 k-points) on 16 vCPUs (AMD EPYC), summing to 38 min.", "BoltzTraP2, band interpolation and Boltzmann transport, 4 runs (28 atoms): from 4 s (14 bands, 72 irreducible k-points) to 10 s (14 bands, 1,208 irreducible k-points) on 4 vCPUs (AMD EPYC), summing to 24 s.", "BoltzTraP2, band interpolation and Boltzmann transport (28 atoms, 14 bands, 3,644 irreducible k-points): 98 s on 32 vCPUs (AMD EPYC).", "Together these used 11 vCPU-hours."]}}